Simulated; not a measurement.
{"conductor": "NiAl (CsCl type)", "grain_boundary": "asymmetric 52.2° boundary (3 -4 0)/(2 -11 10) (Σ75)", "guest": "C", "series": ["One C atom in each repeat of the asymmetric 52.2° boundary (3 -4 0)/(2 -11 10) (Σ75) of NiAl (CsCl type)"], "method_of_the_energies": "Plane-wave PAW DFT in our DFT code, at 0 K, without vibrations or spin–orbit coupling. The periodic cell has 312 atoms, and two boundaries about 15 Å apart, which an inversion makes alike. r²SCAN relaxed its atoms (to 0.015 eV/Å, on a coarser mesh, and without the program's test for saddles) and its third vector. The energies are single points on a mesh of 18 k-points in the whole zone, in a single layer along the normal, with a Gaussian smearing of 0.15 eV extrapolated to none, and with the search for lower electronic states on. Those in PBEsol and RPBE are on r²SCAN's structures, scaled evenly to each method's own bulk volume. The plane waves fade out smoothly around 540 eV in r²SCAN, 510 eV in PBEsol and 510 eV in RPBE. The segregation energy is the cost of moving the guest to the boundary from the perfect crystal, so a negative one favours the boundary. In the perfect crystal the guest is taken as an added atom, and has the lowest of 3 forms that r²SCAN relaxed, in holes that a learned potential proposed. That cell is fixed, and has 144 sites and 84 k-points. Any of the host's formula units that are gained or lost count at the bulk's energy. The clean boundary has the same cutoffs and k-points.", "method_of_the_resistance": "Landauer transmission at zero bias between two semi-infinite perfect crystals, from plane-wave PAW DFT in our DFT code, in r²SCAN, PBEsol and LAK (the meta-GGA of Lebeda, Aschebrock and Kümmel), all on one structure. The junction's potential comes from a slab of 471 atoms, with about 15 Å or more of each crystal, k-points that span 38 Å or more, a Gaussian smearing of 0.1 eV and no search for lower electronic states. Each crystal's potential comes from a bulk run of its own. The plane waves fade out smoothly around 540 eV in r²SCAN, 510 eV in PBEsol and 570 eV in LAK. The conductance per area, G, is averaged over the electrons' energies at 300 K, with the atoms at rest, and is summed over 50 inequivalent k-points in r²SCAN, on a fixed mesh of 12×8. With G₁ and G₂ the perfect crystals' ballistic conductances, the specific resistance is 1/G − (1/G₁ + 1/G₂)/2, a formula that takes the arriving electrons' directions to be randomised. 1 fΩ m² is 10⁻¹⁵ Ω m². The junction is one boundary of the periodic cell, cut midway to the next on each side, and not relaxed again. The program's second, refined self-consistent run was left out.", "structure_found_by": "The clean boundary is the lowest that r²SCAN relaxed after a search on learned potentials. The learned potential PET-MAD relaxed one C atom in each of 209 of the boundary's holes, which gave 108 unlike sites that lie within 4 Å of its plane and beside a disturbed atom. This series takes that potential's three lowest, and others spread evenly over its ranks. This one was number 2 from the lowest, and r²SCAN relaxed it, with no annealing. The guests repeat with the cell.", "tests": "For three lone O and C atoms at such boundaries in Ru and Cu, finer meshes at the boundary changed the segregation energy by at most 0.025 eV (2.5%). A finer sum over k-points, with 15 Å of each crystal in place of 11, changed the added resistance by at most 3% of itself. Thicker grains weren't tested with a guest. Without one, grains about 1.7 times as thick changed the resistance by 7% in MoSi2, by 4% in Cu and by under 2% in seven other conductors. On 15 ordered grain boundaries in 11 conductors, 25 Å of each crystal in the slab changed the resistance by at most 0.5%. As a second code, SIESTA with TBtrans repeated 21 of our smaller general boundaries and faults in PBEsol, on the same structures and by the same formula. Of those, 9 had guests, and all were drawn at random. Our DFT code's whole resistance differed from SIESTA's by a median 0.9%, and by at most 19%.", "lab_check": "We found no usable measurement of what a known amount of an impurity adds to a boundary's resistance. On elemental metals' clean boundaries this method missed its lab check, as in earlier studies, since real polycrystals resisted up to several times as much. These energies haven't been compared with measurements.", "geometry": {"chosen": "At random, from the boundaries with unlike planes on the two sides that fit a small periodic cell, are turned by over 15° and lie over 10° from a symmetric one, leaving out those near Σ3 to Σ11. It stands for a general boundary, but isn't a draw from a real film's.", "lower grain": {"plane": "(3 -4 0)", "along_x": "[0 0 -1]"}, "upper grain": {"plane": "(2 -11 10)", "along_x": "[-1 -2 -2]"}, "disorientation_deg": 52.2, "that_smallest_equivalent_rotation's_axis_from_the_boundary's_normal_deg": 90, "sigma": 75, "largest_strain_of_either_grain_in_the_plane_percent": 0.0, "r²SCAN_lattice_constants_A": [2.864, 2.864, 2.864]}, "doubts": ["Some of these results are doubtful; see the notes after them."], "guests_per_nm2": 0.81, "segregation_energy_eV": {"r²SCAN": -1.82, "PBEsol": -1.79, "RPBE": -1.5}, "resistance": {"r²SCAN": {"specific_resistance_fOhm_m2": 0.794, "conductance_per_fOhm_m2": 0.5666, "perfect_crystal's_ballistic_conductance_per_fOhm_m2": {"lower grain": 1.03, "upper grain": 1.04}, "percent_of_channels_reflected": {"lower grain": 44.8, "upper grain": 45.3}, "percent_that_must_reflect_for_want_of_a_channel_at_the_same_wavevector_of_this_cell": {"lower grain": 4.0, "upper grain": 4.0}, "change_in_the_resistance_on_every_other_k_point_percent": 0.7}, "PBEsol": {"specific_resistance_fOhm_m2": 0.761, "conductance_per_fOhm_m2": 0.5786, "perfect_crystal's_ballistic_conductance_per_fOhm_m2": {"lower grain": 1.03, "upper grain": 1.04}, "percent_of_channels_reflected": {"lower grain": 43.8, "upper grain": 44.2}, "percent_that_must_reflect_for_want_of_a_channel_at_the_same_wavevector_of_this_cell": {"lower grain": 3.0, "upper grain": 4.0}, "change_in_the_resistance_on_every_other_k_point_percent": 0.8}, "LAK": {"specific_resistance_fOhm_m2": 0.847, "conductance_per_fOhm_m2": 0.55, "perfect_crystal's_ballistic_conductance_per_fOhm_m2": {"lower grain": 1.02, "upper grain": 1.04}, "percent_of_channels_reflected": {"lower grain": 46.3, "upper grain": 46.9}, "percent_that_must_reflect_for_want_of_a_channel_at_the_same_wavevector_of_this_cell": {"lower grain": 4.0, "upper grain": 5.0}, "change_in_the_resistance_on_every_other_k_point_percent": 0.9}}, "its_range_across_methods_as_percent_of_their_mean": 10.7, "resistivity_that_one_such_boundary_across_a_line_every_10_nm_would_add_uOhm_cm": {"r²SCAN": 7.94, "PBEsol": 7.61, "LAK": 8.47}, "the_clean_boundary": {"r²SCAN_energy_J_m2": 1.31, "specific_resistance_fOhm_m2": {"r²SCAN": 0.723, "PBEsol": 0.689, "LAK": 0.778}}, "added_resistance": {"fOhm_m2": {"r²SCAN": 0.072, "PBEsol": 0.072, "LAK": 0.069}, "as_percent_of_the_clean": {"r²SCAN": 9.9, "PBEsol": 10.5, "LAK": 8.9}, "agreement": "Every method has the resistance rise.", "fOhm_m2_on_every_other_k_point": {"r²SCAN": 0.074, "PBEsol": 0.076, "LAK": 0.071}}, "the_boundary": {"about": "In r²SCAN, against the perfect crystal with as many atoms. An atom is disturbed if its dozen or so nearest neighbours lie, as a root mean square, over 0.25 Å from their places on either side, where one of the wrong element counts as missing. Those counts, the distances and the holes are of the host's atoms alone. A guest's neighbours reach to 1.25 times its shortest bond to another element, allowing for the atoms' sizes.", "guests": [{"height_over_the_boundary's_plane_A": 1.2, "neighbours_A": [["Ni", 1.96], ["Ni", 1.98], ["Ni", 1.99], ["Al", 2.18], ["Al", 2.21], ["Al", 2.22], ["Al", 2.31]], "Voronoi_volume_A3": 8.7}], "the_guest_in_the_bulk": {"sort": "an added atom", "neighbours_A": [["Ni", 1.79], ["Ni", 1.79], ["Al", 2.04], ["Al", 2.04], ["Al", 2.04], ["Al", 2.04]], "Voronoi_volume_A3": 7.5}, "farthest_that_a_host_atom_moved_A": 0.16, "with_the_guests": {"repeat's_area_A2": 123.0, "excess_volume_A3_per_A2": 0.32, "disturbed_atoms_per_nm2": 44.7, "thickness_of_their_layer_A": 7.8, "change_in_pairs_within_2.67_A_per_nm2": {"Al–Al": 6.5, "Al–Ni": -30.9, "Ni–Ni": 15.4}, "shortest_distances_A": {"Al–Al": {"here": 2.61, "in_the_bulk": 2.86}, "Al–Ni": {"here": 2.27, "in_the_bulk": 2.48}, "Ni–Ni": {"here": 2.39, "in_the_bulk": 2.86}}, "roomiest_hole's_distance_to_its_atoms_A": {"here": 2.09, "in_the_bulk": 1.6}}, "clean": {"repeat's_area_A2": 123.0, "excess_volume_A3_per_A2": 0.29, "disturbed_atoms_per_nm2": 44.7, "thickness_of_their_layer_A": 6.8, "change_in_pairs_within_2.67_A_per_nm2": {"Al–Al": 7.3, "Al–Ni": -33.3, "Ni–Ni": 17.1}, "shortest_distances_A": {"Al–Al": {"here": 2.61, "in_the_bulk": 2.86}, "Al–Ni": {"here": 2.27, "in_the_bulk": 2.48}, "Ni–Ni": {"here": 2.38, "in_the_bulk": 2.86}}, "roomiest_hole's_distance_to_its_atoms_A": {"here": 2.08, "in_the_bulk": 1.6}}}, "structure": {"repeat_in_the_plane_A": [[8.5913, 0.0, 0.0], [-2.8638, 14.3188, 0.0]], "lower_crystal": {"fills_the_heights_below_A": -0.143, "vectors_A": [[-2.8638, 0.0, 0.0], [0.0, -14.3188, 0.0], [0.0, -4.0093, 0.5728]], "atoms_A": [["Ni", 4.296, 12.314, 0.286], ["Al", 2.864, 14.319, 0.0]]}, "atoms_between_A": [["Al", 5.726, -0.007, -0.003], ["Al", 0.0, 0.0, 0.0], ["Al", 2.865, 0.007, 0.003], ["Ni", 1.431, 12.304, 0.129], ["Ni", -1.425, 12.328, 0.135], ["Ni", 4.3, 12.289, 0.144], ["Al", -0.008, 10.302, 0.426], ["Al", 5.737, 10.298, 0.435], ["Al", 2.876, 10.292, 0.449], ["Ni", 1.411, 8.282, 0.83], ["Ni", 4.312, 8.28, 0.839], ["Ni", -1.425, 8.277, 0.839], ["Al", 2.852, 6.301, 1.163], ["Al", -0.012, 6.287, 1.166], ["Al", 5.737, 6.295, 1.184], ["Ni", 4.263, 4.317, 1.534], ["Ni", 7.172, 4.293, 1.561], ["Ni", 1.434, 4.293, 1.592], ["Al", -0.012, 2.295, 1.857], ["Al", 2.882, 2.307, 1.874], ["Al", 5.724, 2.306, 1.876], ["Ni", 4.307, 0.286, 2.054], ["Ni", 7.155, 0.29, 2.063], ["Ni", 1.447, 0.315, 2.066], ["Al", 2.866, 12.583, 2.148], ["Al", 5.759, 12.6, 2.168], ["Al", -0.002, 12.602, 2.17], ["Ni", 1.392, 10.583, 2.393], ["Ni", -1.413, 10.581, 2.407], ["Ni", 4.339, 10.567, 2.409], ["Al", 2.832, 8.601, 2.789], ["Al", 5.771, 8.58, 2.828], ["Al", -0.019, 8.592, 2.835], ["Ni", 1.395, 6.62, 3.141], ["Ni", 4.271, 6.619, 3.155], ["Ni", 7.187, 6.572, 3.207], ["Al", 5.669, 4.605, 3.467], ["Al", 0.032, 4.57, 3.57], ["Al", 2.807, 4.594, 3.6], ["Ni", 1.422, 2.542, 3.871], ["Ni", 7.161, 2.614, 3.954], ["Ni", 4.329, 2.639, 3.986], ["Al", -0.016, 0.601, 4.093], ["Ni", 4.311, 12.873, 4.108], ["Al", 5.739, 0.624, 4.11], ["Al", 2.916, 0.614, 4.117], ["Ni", 1.435, 12.892, 4.15], ["Ni", -1.379, 12.932, 4.21], ["Al", 2.848, 10.853, 4.308], ["Al", 5.812, 10.87, 4.395], ["Al", -0.005, 10.889, 4.419], ["Ni", 4.295, 8.913, 4.721], ["Ni", 1.344, 8.85, 4.87], ["Ni", -1.335, 8.859, 4.946], ["Al", 2.829, 6.963, 5.08], ["Al", 5.713, 6.932, 5.164], ["Al", 0.014, 6.757, 5.236], ["Ni", 7.007, 4.857, 5.339], ["Ni", 4.267, 4.935, 5.483], ["Al", 2.912, 2.798, 5.944], ["Al", 0.058, 3.013, 6.029], ["Al", 2.93, 13.131, 6.078], ["Ni", 1.389, 0.905, 6.083], ["Al", 5.792, 2.892, 6.121], ["Al", 5.697, 13.128, 6.121], ["Ni", 4.271, 11.129, 6.155], ["Ni", 7.209, 0.869, 6.21], ["Ni", 1.536, 11.085, 6.231], ["Al", 0.093, 13.198, 6.253], ["Ni", 4.426, 0.894, 6.283], ["Ni", -1.382, 11.216, 6.389], ["Al", 5.644, 9.086, 6.76], ["Al", 2.894, 9.138, 6.814], ["Al", 2.168, 5.165, 6.867], ["Ni", 3.915, 6.968, 7.211], ["Ni", 1.265, 7.389, 7.212], ["Ni", -1.271, 7.411, 7.212], ["Ni", -0.156, 5.194, 7.228], ["Al", 5.783, 5.39, 7.323], ["Al", 0.005, 9.517, 7.351], ["Al", 3.03, 11.431, 8.147], ["Ni", 1.769, 3.122, 8.159], ["Ni", 5.499, 10.898, 8.208], ["Ni", 4.482, 13.349, 8.254], ["Ni", 0.608, 11.931, 8.274], ["Al", 0.249, 1.013, 8.291], ["Ni", 2.676, 0.404, 8.306], ["Al", -1.612, 12.71, 8.358], ["Al", 2.114, 14.023, 8.408], ["C", 4.371, 8.443, 8.455], ["Al", 4.155, 2.375, 8.549], ["Ni", 6.467, 1.674, 8.59], ["Al", -0.56, 3.566, 8.881], ["Al", 3.474, 4.948, 9.128], ["Ni", 1.163, 5.648, 9.183], ["Ni", 5.723, 4.175, 9.273], ["Al", -1.225, 6.168, 9.296], ["Al", 2.526, 7.664, 9.325], ["Ni", 5.065, 6.802, 9.331], ["Ni", 0.076, 8.211, 9.465], ["Al", 6.268, 8.936, 9.493], ["Ni", 3.761, 9.781, 9.747], ["Al", 1.307, 10.295, 9.882], ["Ni", -1.103, 10.984, 10.003], ["Al", 5.092, 11.827, 10.241], ["Ni", 2.664, 12.385, 10.249], ["Al", 0.288, 13.096, 10.295], ["Ni", -2.082, 13.866, 10.37], ["Al", 6.994, 0.085, 10.455], ["Al", 2.278, 1.461, 10.475], ["Ni", 4.602, 0.762, 10.529], ["Ni", -0.063, 2.034, 10.711], ["Al", 1.437, 4.01, 10.908], ["Al", 6.168, 2.61, 10.917], ["Ni", 3.822, 3.342, 10.971], ["Ni", 7.654, 4.604, 11.136], ["Ni", 2.862, 6.021, 11.244], ["Al", 5.265, 5.349, 11.282], ["Al", 0.506, 6.662, 11.346], ["Ni", 6.714, 7.353, 11.371], ["Al", 4.32, 8.013, 11.537], ["Ni", 1.929, 8.654, 11.565], ["Al", -0.495, 9.347, 11.702], ["Ni", 5.707, 10.029, 11.804], ["Al", 3.267, 10.729, 11.993], ["Ni", 0.834, 11.42, 12.054], ["Al", -1.542, 12.112, 12.16], ["Ni", 4.646, 12.805, 12.361], ["Al", 2.264, 13.43, 12.398], ["Ni", -0.112, 14.136, 12.43], ["Al", 0.387, 0.448, 12.584], ["Ni", 1.879, 2.426, 12.741], ["Ni", 6.604, 1.067, 12.741], ["Al", 4.234, 1.744, 12.774], ["Al", -0.513, 3.049, 12.949], ["Ni", 5.694, 3.725, 13.09], ["Al", 3.305, 4.419, 13.107], ["Ni", 0.92, 5.047, 13.142], ["Al", 7.137, 5.747, 13.276], ["Ni", 4.738, 6.407, 13.407], ["Al", 2.367, 7.077, 13.441], ["Ni", -0.021, 7.75, 13.492], ["Al", 6.184, 8.418, 13.616], ["Ni", 3.8, 9.084, 13.752], ["Al", 1.401, 9.756, 13.809], ["Ni", -0.998, 10.453, 13.903], ["Al", 5.195, 11.102, 14.058], ["Ni", 2.791, 11.779, 14.201], ["Al", 0.399, 12.467, 14.261], ["Ni", -1.995, 13.122, 14.391], ["Al", 4.216, 13.78, 14.544], ["Ni", 4.702, 0.139, 14.597], ["Al", 2.314, 0.811, 14.649], ["Ni", -0.073, 1.458, 14.784], ["Al", 6.142, 2.133, 14.907], ["Ni", 3.771, 2.812, 14.936], ["Al", 1.383, 3.454, 14.983], ["Ni", 7.588, 4.135, 15.112]], "upper_crystal": {"fills_the_heights_above_A": 15.16, "vectors_A": [[-8.5913, 0.0, 0.0], [2.8638, -14.3188, 0.0], [3.8184, 1.3364, 0.1909]], "atoms_A": [["Ni", -1.003, 4.135, 15.112], ["Al", -3.389, 4.803, 15.207]]}}, "notes_on_the_results": {"doubts": ["Atoms in the middle between the two boundaries lie up to 0.2 Å from the crystal's sites, so the junction is strained where it meets the perfect crystals, and a longer cell may give other values.", "In r²SCAN, PBEsol and LAK: a crystal's potential in the slab strays from its bulk's by over 0.15 eV somewhere, so the slab may be too short."]}, "run_times": ["relaxations of the guest in the boundary's holes, on the learned potential PET-MAD (312 atoms): 1,334 s on 32 vCPUs (AMD EPYC).", "r²SCAN relaxation of the boundary with its guest, in our DFT code (312 atoms): 15 s on one H100.", "r²SCAN single points of the grains' perfect crystals, in our DFT code, 2 runs (2 atoms): 10 to 21 s each on one H200.", "r²SCAN relaxation of the clean boundary, in our DFT code (310 atoms): 15 s on one H200.", "relaxations of the guest in the perfect crystal's holes, on the learned potential PET-MAD (145 atoms): 88 s on 32 vCPUs (Intel Xeon).", "r²SCAN relaxation of the guest in the perfect crystal, in our DFT code, 3 runs (145 atoms): 11 to 16 s each on one H200.", "r²SCAN single point of the perfect supercell, in our DFT code, 2 runs (144 atoms): 7 to 56 s each on one H200.", "r²SCAN single point of the guest in the perfect crystal, in our DFT code (145 atoms): 69 s on one H200.", "PBEsol relaxation of the bulk, in our DFT code (2 atoms): 6 s on 16 vCPUs (AMD EPYC).", "PBEsol single point of the guest in the perfect crystal, in our DFT code (145 atoms): 37 s on one H200.", "PBEsol single point of the perfect supercell, in our DFT code (144 atoms): 54 s on one H200.", "RPBE relaxation of the bulk, in our DFT code (2 atoms): 6 s on 16 vCPUs (AMD EPYC).", "RPBE single point of the guest in the perfect crystal, in our DFT code (145 atoms): 38 s on one H200.", "RPBE single point of the perfect supercell, in our DFT code (144 atoms): 29 s on one H200.", "r²SCAN single point of the bicrystal with its guests, in our DFT code (312 atoms): 85 s on one H100.", "PBEsol single point of the bicrystal with its guests, in our DFT code (312 atoms): 40 s on one H100.", "PBEsol single points of the grains' perfect crystals, in our DFT code (2 atoms): 18 s on one H200.", "RPBE single point of the bicrystal with its guests, in our DFT code (312 atoms): 37 s on one H100.", "RPBE single points of the grains' perfect crystals, in our DFT code (2 atoms): 11 s on one H200.", "r²SCAN single point of the bicrystal, in our DFT code (310 atoms): 71 s on one H200.", "PBEsol single point of the bicrystal, in our DFT code (310 atoms): 29 s on one H200.", "RPBE single point of the bicrystal, in our DFT code (310 atoms): 30 s on one H200.", "r²SCAN transmission in our DFT code (471 atoms): 322 s on one H100.", "PBEsol transmission in our DFT code (471 atoms): 327 s on one H100.", "LAK transmission in our DFT code (471 atoms): 869 s on one H100.", "r²SCAN transmission in our DFT code (470 atoms): 350 s on one H200.", "PBEsol transmission in our DFT code (470 atoms): 267 s on one H200.", "LAK transmission in our DFT code (470 atoms): 378 s on one H200.", "r²SCAN relaxation of the boundary with its guests taken out again, in our DFT code (310 atoms): 16 s on one H100."]}